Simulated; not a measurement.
{"subject": "A step of wet etching: the In–O bond of InCl₂(H₂O)–OIn(OH)₂(H₂O), attacked in water by H₃O⁺ (hydrolysis), with 3 further water molecules", "context": "The cluster is a free molecule that stands for one site of In₂O₃, with no lattice to hold it. A metal starts with at most four neighbours here, fewer than it has in many solids, and so may react far more easily than its film. Its levels include its uptake of water, which is taken to be fast, so they aren't like for like with a nonmetal's. It can take up only the case's own few waters, which it shares with any second metal, so it may still have too few. The etchant is met in acid baths. Clusters and etchants are crossed systematically, so this needn't be a workable etch, and one step's rate isn't a film's etch rate.", "cluster_smiles": "[OH][In]([OH])(<-[OH2])[O:2][In:1](<-[OH2])([Cl])[Cl]", "etchant_smiles": "[OH3+:3]", "numbered_atoms": "1 is the centre, 2 leaves it, and 3 or an atom like it attacks. Protons on N, O, S and halogens are free to move, so the names are of the starting forms.", "total_charge": 1, "method": {"search": "A learned potential (OrbMol-v2), with a correction for the solvent that we fitted to DFT, searched at random for the complexes, intermediates and saddles, with protons passing directly or by way of the other molecules. It kept only paths on which the named etchant breaks the named bond, though a water may bind the centre too, and which leave the cluster's other bonds whole. So an attack by another of the molecules, on another bond or on a capping group may be faster. It also left out structures with a further bridge to a metal, which can be much lower. Most of that search ran on a quicker network that we taught to copy the potential, which then refined the lowest. A second search tried more of the waters on each metal, and other ways of sharing them and their protons, at the minima and saddles of the likelier paths, and a third did so again at those that then seemed to decide the barrier. DFT converged those that seemed clearly lower, and ωB97M-V chose among them. B3LYP-D4 binds each of a metal's ligands about 10 kJ/mol more weakly than ωB97M-V. That, and its liking for H₃O⁺, were then allowed for in choosing those forms, the paths and the side wells. All structures are closed shells, so no path by way of radicals, or of the solid's own electrons and holes, was searched.", "structures_and_vibrations": "B3LYP-D4 in PySCF, in a C-PCM continuum of water with SMD's radii (but at least 2 Å for metals), then converged the lowest candidates, followed each saddle downhill to both its ends by relaxations in short steps, and gave the vibrations, by differences of its forces. Its basis is def2-SVP on H to F, and def2-TZVP on heavier atoms without the main groups' f functions, with diffuse functions on N, chalcogens and halogens. Every structure, vibration and energy here is from DFT or beyond. ", "energies": "Final energies are single points by PySCF, in the def2-TZVPD basis with density fitting, in SMD's continuum of water at 25 °C, with SMD18's radii for Br and I and at least 2 Å for each metal. Elements past Kr have def2's scalar-relativistic core potentials, and there is no other relativity, no spin–orbit coupling and no counterpoise correction. The second continuum is C-PCM, with 1.2 times the van der Waals radii (1.32 Å for H, and at least 2.4 Å for metals) and no surface tensions. The values in a vacuum are on the same structures. There most ions with two or more negative charges don't bind their last electrons, which only the basis holds in. CCSD(T) is a composite estimate of its basis limit in a vacuum, with ωB97M-V's solvation energy added: Hartree–Fock in quadruple zeta, MP2's correlation extrapolated from triple and quadruple zeta (both by PySCF), and Psi4's DLPNO-CCSD(T) less its local MP2 in triple zeta, with its normal cut-offs, but for a tight one on pairs and looser ones on triples. The bases are jun-cc-pV(n+d)Z for H, B to F and Al to Cl, cc-pwCVnZ for the d block, and aug-cc-pwCVnZ less its highest diffuse shell for the heavier p block, with core potentials from Cu on. The d block's outer cores and the heavier p block's d shells are correlated, and other cores are frozen. On 14 small reactions of ours, the local approximation was 0.014 eV (0.6% of their mean size) from canonical CCSD(T) on average, and at most 0.04 eV (3%), and bound every complex a little too weakly.", "charges_and_bond_orders": "Charges, Wiberg's bond orders (both in intrinsic atomic orbitals) and frontier levels are ωB97M-V's in SMD. Atoms are numbered by their lines in that point's own structure, and angles are in degrees.", "free_energies": "A free energy adds to each method's energy the zero-point and thermal terms of a rigid rotor and harmonic oscillator, with Grimme's free-rotor entropy for soft modes, at 1 mol/L. Each state is the lowest arrangement that was found for it, with no symmetry number or entropy of conformers, so values are for one bond. Changes of conformer and of hydrogen bonds, the moves of protons away from an intermediate's centre or within the reactants' and products' complexes, and a metal's uptake of water are all taken to be fast.", "barriers_and_rates": "The barrier is the largest rise in free energy along the path, from the separate reactants, their complex, or any intermediate that is reached before that rise's top. B3LYP-D4, with estimated thermal terms, judges which minima off the path are so reached. But where such a minimum seemed deep enough to raise the barrier, and its way in lay within about 30 kJ/mol of that top, ωB97M-V at 25 °C settles it for all methods. Every method's barrier is along the path that is lowest by ωB97M-V, which needn't be its own lowest. Rates are Eyring's, with no tunnelling or recrossing. The continuum is that of pure water at 25 °C at every temperature, which is a rough stand-in for a hot or concentrated bath, and its own entropy is counted in the energy. Bringing molecules together costs a gas's entropy here, so a barrier from the separate reactants probably grows too fast with temperature, by roughly 15 kJ/mol in 100 K, and these rates give no reliable activation energy."}, "known_errors": "These calculations missed their check against measurements, in every method. On 31 measured rates of molecules in water, ωB97M-V's barriers are 13 kJ/mol (17%) off on average, which is over a hundredfold in rate. It orders 49 of 53 clearly different pairs of molecules' rates rightly, but its differences are about as far off as the measured ones are large. Against 19 etch rates of Si, Ge and their compounds, each taken as one site's barrier, it's 27 kJ/mol (30%) off, and orders only 16 of 21 clear pairs rightly, so it doesn't predict selectivities. Its 22 activation energies are 30 kJ/mol (51%) too low on average. No molecule tested an oxidation, fluoride's attack on Si, or any bond of Si or Ge but Si–O, and nothing tested HfO₂, ZrO₂, a low-k film or any III–V compound but AlN. For metals, ωB97M-V's barriers are 15 kJ/mol (29%) too low on average for eight exchanges on dissolved Al and Ga. Against nine etch rates of metals' oxides they are 44 (54%) too low, and order only 8 of 14 clear pairs rightly. Water's own path also runs in such a bath, so a barrier above water's doesn't mean that this etchant slows the step. In our own tests, three new searches in place of the one, with an earlier and less thorough way of following them up, moved 102 barriers by 4 kJ/mol (6%) on average, 13 of them by over 10, and by at most 26. Converging and vibrating the structures again in a triple-zeta basis on every atom moved 21 smaller cases' barriers by 1.2 kJ/mol (1.4%) on average, and by at most 4. The forces leave out the grid's response. Adding it, on a finer grid, moved 34 structures' free energies by 0.3 kJ/mol on average (0.4% of a typical barrier), and by at most 3.", "separate_reactants": {"about": "The zero of every level is the cluster alone at 1 mol/L, and the etchant together with its waters at 1 mol/L, each in the continuum. The cluster's form has OH(In) and OH(In)(In) in place of the named form's O(In)(In) and OH₂(In), since none was found that is clearly lower by ωB97M-V. Its metal has taken up no more water there, so the other levels include any that it then binds.", "cluster": {"centre": "In6", "centre's_charge": 1.39, "centre's_neighbours": [{"atoms": "In6–O5", "group": "OH(In), which leaves", "length_ang": 2.118, "bond_order": 0.41, "charge": -0.9, "hydrogen_bonds_accepted": 0}, {"atoms": "In6–O7", "group": "OH", "length_ang": 2.068, "bond_order": 0.52, "charge": -0.9, "hydrogen_bonds_accepted": 1, "angle_from_the_leaving_atom": 98}, {"atoms": "In6–Cl8", "group": "Cl", "length_ang": 2.393, "bond_order": 0.75, "charge": -0.5, "hydrogen_bonds_accepted": 0, "angle_from_the_leaving_atom": 107}, {"atoms": "In6–Cl9", "group": "Cl", "length_ang": 2.396, "bond_order": 0.74, "charge": -0.5, "hydrogen_bonds_accepted": 0, "angle_from_the_leaving_atom": 109}], "highest_filled_eV": -10.834, "lowest_empty_eV": -0.277, "imaginary_modes_counted_as_real_per_cm": ["16i"]}, "etchant_with_its_waters": {"molecules": "H₃O⁺ + 3 H₂O", "highest_filled_eV": -12.24, "imaginary_modes_counted_as_real_per_cm": ["30i"]}}, "mechanism": "hydrolysis, in which the metal's uptake of water isn't counted as a step of its own", "lowest_path_found": [{"point": "the reactants' complex", "molecules": "In₂H₁₅O₉Cl₂⁺", "free_energy_at_25_C_kJ_per_mol": {"ωB97M-V": -82.3, "PBE0-D3(BJ)": -55.3, "r²SCAN-D4": -84.8, "LC-ωPBE-D3(BJ)": -67.4, "ωB97M-V in C-PCM": -113.4}, "energy_without_thermal_terms_by_ωB97M-V_kJ_per_mol": -158.7, "centre": "In6", "centre's_charge": 1.34, "centre's_neighbours": [{"atoms": "In6–O5", "group": "OH(In), which leaves", "length_ang": 2.161, "bond_order": 0.37, "charge": -0.9, "hydrogen_bonds_accepted": 0}, {"atoms": "In6–O7", "group": "OH₂", "length_ang": 2.24, "bond_order": 0.3, "charge": -0.76, "hydrogen_bonds_accepted": 0, "angle_from_the_leaving_atom": 93}, {"atoms": "In6–Cl8", "group": "Cl", "length_ang": 2.467, "bond_order": 0.65, "charge": -0.56, "hydrogen_bonds_accepted": 0, "angle_from_the_leaving_atom": 168}, {"atoms": "In6–Cl9", "group": "Cl", "length_ang": 2.481, "bond_order": 0.63, "charge": -0.57, "hydrogen_bonds_accepted": 0, "angle_from_the_leaving_atom": 90}, {"atoms": "In6–O12", "group": "OH₂", "length_ang": 2.25, "bond_order": 0.29, "charge": -0.76, "hydrogen_bonds_accepted": 0, "angle_from_the_leaving_atom": 82}, {"atoms": "In6–O13", "group": "OH₂", "length_ang": 2.326, "bond_order": 0.24, "charge": -0.72, "hydrogen_bonds_accepted": 0, "angle_from_the_leaving_atom": 84}]}, {"point": "saddle 1", "what": "Between the two ends of its descents, In6–O5 breaks.", "unstable_mode_per_cm": "96i", "that_mode_mostly_changes": ["O5–In6"], "free_energy_at_25_C_kJ_per_mol": {"ωB97M-V": -40.0, "PBE0-D3(BJ)": -23.8, "r²SCAN-D4": -51.1, "LC-ωPBE-D3(BJ)": -30.4, "ωB97M-V in C-PCM": -69.8}, "energy_without_thermal_terms_by_ωB97M-V_kJ_per_mol": -111.3, "centre": "In6", "centre's_charge": 1.36, "centre's_neighbours": [{"atoms": "In6–O5", "group": "OH(In), which leaves", "length_ang": 3.032, "bond_order": 0.07, "charge": -0.9, "hydrogen_bonds_accepted": 1}, {"atoms": "In6–O3", "group": "OH₂", "length_ang": 2.218, "bond_order": 0.31, "charge": -0.76, "hydrogen_bonds_accepted": 0, "angle_from_the_leaving_atom": 54}, {"atoms": "In6–O7", "group": "OH₂", "length_ang": 2.174, "bond_order": 0.36, "charge": -0.78, "hydrogen_bonds_accepted": 0, "angle_from_the_leaving_atom": 88}, {"atoms": "In6–Cl8", "group": "Cl", "length_ang": 2.422, "bond_order": 0.72, "charge": -0.52, "hydrogen_bonds_accepted": 0, "angle_from_the_leaving_atom": 162}, {"atoms": "In6–Cl9", "group": "Cl", "length_ang": 2.451, "bond_order": 0.67, "charge": -0.54, "hydrogen_bonds_accepted": 0, "angle_from_the_leaving_atom": 78}, {"atoms": "In6–O12", "group": "OH₂", "length_ang": 2.204, "bond_order": 0.33, "charge": -0.77, "hydrogen_bonds_accepted": 0, "angle_from_the_leaving_atom": 85}]}, {"point": "the products' complex", "molecules": "InH₁₁O₆²⁺ + InH₂O₂Cl₂⁻ + H₂O", "free_energy_at_25_C_kJ_per_mol": {"ωB97M-V": -45.1, "PBE0-D3(BJ)": -35.8, "r²SCAN-D4": -50.5, "LC-ωPBE-D3(BJ)": -36.0, "ωB97M-V in C-PCM": -55.0}, "energy_without_thermal_terms_by_ωB97M-V_kJ_per_mol": -132.2, "centre": "In6", "centre's_charge": 1.37, "centre's_neighbours": [{"atoms": "In6–O5", "group": "OH₂(In), which leaves", "length_ang": 3.685, "bond_order": 0, "charge": -0.74, "hydrogen_bonds_accepted": 0}, {"atoms": "In6–O7", "group": "OH", "length_ang": 2.079, "bond_order": 0.48, "charge": -0.88, "hydrogen_bonds_accepted": 2}, {"atoms": "In6–Cl8", "group": "Cl", "length_ang": 2.41, "bond_order": 0.72, "charge": -0.52, "hydrogen_bonds_accepted": 0}, {"atoms": "In6–Cl9", "group": "Cl", "length_ang": 2.402, "bond_order": 0.75, "charge": -0.5, "hydrogen_bonds_accepted": 0}, {"atoms": "In6–O13", "group": "OH", "length_ang": 2.084, "bond_order": 0.48, "charge": -0.87, "hydrogen_bonds_accepted": 2}]}], "barrier": {"at_25_C_kJ_per_mol": {"ωB97M-V": 42.3, "PBE0-D3(BJ)": 31.4, "r²SCAN-D4": 34.4, "LC-ωPBE-D3(BJ)": 37.0, "ωB97M-V in C-PCM": 58.4}, "range_over_the_methods_kJ_per_mol": 27.0, "that_range_as_percent_of_ωB97M-V's_barrier": 64, "by_ωB97M-V_it_runs": "from the reactants' complex to saddle 1", "its_parts_by_ωB97M-V_kJ_per_mol": {"energy_in_a_vacuum": 26.1, "the_continuum": 21.3, "zero_point_energy": -8.3, "thermal_enthalpy": -3.5, "minus_T_times_entropy": 6.7}, "the_same_rise_by_the_structures'_B3LYP-D4_kJ_per_mol": 33.9}, "rates": [{"celsius": 25, "barrier_by_ωB97M-V_kJ_per_mol": 42.3, "log10_of_the_rate_per_second_with_1_mol_per_L_of_etchant": {"ωB97M-V": 5.4, "PBE0-D3(BJ)": 7.3, "r²SCAN-D4": 6.8, "LC-ωPBE-D3(BJ)": 6.3, "ωB97M-V in C-PCM": 2.6}}, {"celsius": 80, "barrier_by_ωB97M-V_kJ_per_mol": 43.6, "log10_of_the_rate_per_second_with_1_mol_per_L_of_etchant": {"ωB97M-V": 6.4, "PBE0-D3(BJ)": 8.0, "r²SCAN-D4": 7.6, "LC-ωPBE-D3(BJ)": 7.2, "ωB97M-V in C-PCM": 4.0}}, {"celsius": 160, "barrier_by_ωB97M-V_kJ_per_mol": 45.8, "log10_of_the_rate_per_second_with_1_mol_per_L_of_etchant": {"ωB97M-V": 7.4, "PBE0-D3(BJ)": 8.7, "r²SCAN-D4": 8.4, "LC-ωPBE-D3(BJ)": 8.1, "ωB97M-V in C-PCM": 5.5}}], "net_reaction": {"about": "That bond's reaction with the neutral reagent, between separate molecules in the continuum with no explicit water, each at 1 mol/L but for water, which is pure. The form of [OH][In]([OH])(<-[OH2])[O][In](<-[OH2])([Cl])[Cl] that is used has OH(In) and OH(In)(In) in place of the named form's O(In)(In) and OH₂(In), since none was found that is clearly lower by ωB97M-V. Against eight measured equilibria, ωB97M-V's net reactions are 28 kJ/mol (109%) too favourable for the four in which HF replaces a borate's OH, and 6 (47%) off on average for the rest.", "smiles": "O + [OH][In]([OH])(<-[OH2])[O][In](<-[OH2])([Cl])[Cl] >> [OH][In](<-[OH2])([Cl])[Cl] + [OH][In]([OH])([OH])<-[OH2]", "free_energy_at_25_C_kJ_per_mol": {"ωB97M-V": 41.2, "PBE0-D3(BJ)": 46.3, "r²SCAN-D4": 44.8, "LC-ωPBE-D3(BJ)": 46.3, "CCSD(T)": 41.1, "ωB97M-V in C-PCM": 45.7}, "energy_without_thermal_terms_by_ωB97M-V_kJ_per_mol": 71.7}, "starts_in_the_search": 12616, "series": ["MCl₂(H₂O)–OM(OH)₂(H₂O), in which what changes is the element M", "InCl₂(H₂O)–OIn(OH)₂(H₂O) with each etchant"], "structures_ang": {"the separate cluster": ["O -0.999 3.155 0.331", "In 0.206 1.524 0.447", "O 2.016 1.496 1.379", "O 0.513 0.874 -1.607", "O -0.950 -0.185 0.965", "In -0.608 -2.135 0.211", "O -0.025 -1.596 -1.698", "Cl -2.702 -3.293 0.275", "Cl 1.088 -3.208 1.520", "H -0.567 3.906 0.769", "H 2.294 0.572 1.488", "H -0.043 1.347 -2.248", "H -1.247 -0.176 1.890", "H 0.311 -0.142 -1.712", "H 0.716 -2.138 -2.011"], "the reactants' complex": ["O 0.742 -1.306 -2.511", "In 0.324 0.524 -1.191", "O 0.270 1.543 -3.246", "O -1.752 0.182 -1.224", "O 0.688 -0.747 0.504", "In -0.359 -0.549 2.384", "O -0.606 1.664 2.140", "Cl -1.879 -0.648 4.326", "Cl 1.800 -0.332 3.587", "O 0.382 2.324 -0.099", "O 2.573 0.753 -1.532", "O -2.156 -0.858 1.065", "O -0.288 -2.873 2.399", "H 0.451 -1.197 -3.432", "H -0.560 2.022 -3.411", "H -1.994 -0.438 -1.928", "H -1.537 1.938 2.164", "H 0.979 2.196 -3.377", "H 0.297 -2.108 -2.189", "H -0.120 3.022 -0.545", "H -0.231 1.993 1.226", "H 1.636 -0.861 0.668", "H 3.002 1.272 -0.831", "H 3.063 -0.085 -1.577", "H -2.050 -0.442 0.123", "H -2.972 -0.495 1.443", "H -0.101 -3.276 3.264", "H 0.396 -3.219 1.800"], "saddle 1": ["O 1.298 -2.785 0.671", "In 0.930 -0.516 0.582", "O -2.296 -0.866 -1.939", "O 1.123 1.596 0.583", "O 0.119 -0.792 -1.335", "In -2.049 1.311 -1.592", "O -0.691 2.716 -0.639", "Cl -4.178 2.390 -2.005", "Cl -0.913 1.502 -3.755", "O -0.874 -0.655 1.671", "O 3.083 -0.594 -0.218", "O -2.555 0.760 0.481", "O 2.084 -0.675 2.566", "H 1.281 -3.157 1.570", "H -1.307 -1.068 -1.709", "H 0.118 2.234 -0.082", "H 0.638 -3.290 0.166", "H -0.274 3.321 -1.273", "H 1.191 1.950 1.482", "H -2.683 1.543 1.041", "H -1.180 -1.572 1.737", "H -2.843 -1.294 -1.259", "H 3.315 0.204 -0.723", "H 3.256 -1.341 -0.816", "H -1.858 0.145 0.988", "H 0.711 -0.549 -2.062", "H 2.949 -0.231 2.553", "H 1.601 -0.285 3.313"], "the products' complex": ["O 3.271 0.088 1.193", "In 1.396 -0.810 0.290", "O 0.809 1.317 0.242", "O 0.281 -0.784 2.251", "O -0.431 -1.601 -0.713", "In -2.962 0.799 0.480", "O -1.339 1.210 1.713", "Cl -4.114 -1.116 1.382", "Cl -4.421 2.693 0.257", "O 2.329 -2.629 0.510", "O 2.115 -0.333 -1.801", "O 0.102 1.398 -2.356", "O -2.100 0.273 -1.343", "H 3.723 -0.483 1.838", "H 0.571 1.585 -0.682", "H -0.441 -0.083 2.199", "H -0.160 -1.627 2.447", "H -1.543 1.887 2.377", "H -0.024 1.444 0.795", "H -0.798 1.047 -2.110", "H 3.138 0.942 1.639", "H 1.784 -3.319 0.103", "H 1.444 0.246 -2.247", "H 2.208 -1.126 -2.355", "H -0.032 2.129 -2.977", "H -0.917 -2.232 -0.159", "H -2.777 -0.019 -1.975", "H -1.109 -0.896 -0.997"]}, "run_times": ["search by a learned potential (OrbMol-v2) plus a model of solvation (28 atoms): 712 s on 32 vCPUs (AMD EPYC).", "convergence of saddles, with the descents to their ends, by B3LYP-D4 in C-PCM water, in PySCF, 2 runs (28 atoms): 673 to 940 s each on 16 vCPUs (AMD EPYC).", "relaxation of the lowest candidates by B3LYP-D4 in C-PCM water, in PySCF, 4 runs (28 atoms): 398 to 678 s each on 16 vCPUs (AMD EPYC, Intel Xeon).", "search by a learned potential (OrbMol-v2) plus a model of solvation, 7 runs (13 to 28 atoms): 80 to 749 s each on 16 vCPUs (AMD EPYC, Intel Xeon).", "vibrations by B3LYP-D4 in C-PCM water, in PySCF, 3 runs (28 atoms): 880 to 1,326 s each on 32 vCPUs (AMD EPYC).", "def2-TZVPD single points in PySCF, in four functionals in SMD water, and in ωB97M-V also in C-PCM and a vacuum, 5 runs (28 atoms): 845 to 1,151 s each on 8 vCPUs (AMD EPYC, Intel Xeon).", "relaxation of the lowest candidates by B3LYP-D4 in C-PCM water, in PySCF (15 atoms): 337 s on 8 vCPUs (AMD EPYC).", "vibrations by B3LYP-D4 in C-PCM water, in PySCF (15 atoms): 298 s on 16 vCPUs (AMD EPYC).", "relaxation of the lowest candidates by B3LYP-D4 in C-PCM water, in PySCF, 4 runs (3 to 13 atoms): 17 to 154 s each on 4 vCPUs (AMD EPYC, Intel Xeon).", "vibrations by B3LYP-D4 in C-PCM water, in PySCF, 4 runs (3 to 13 atoms): 7 to 196 s each on 4 vCPUs (AMD EPYC, Intel Xeon).", "search by a learned potential (OrbMol-v2) plus a model of solvation, 3 runs (3 to 10 atoms): 10 to 211 s each on 4 vCPUs (AMD EPYC).", "def2-TZVPD single points in PySCF, in four functionals in SMD water, and in ωB97M-V also in C-PCM and a vacuum, 5 runs (3 to 15 atoms): 18 to 442 s each on 4 vCPUs (AMD EPYC)."]}